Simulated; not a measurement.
{"formula": "LaEr3S6", "space_group": "P2_1/m", "property": "large polarons", "method": {"name": "r²SCAN, by Fröhlich's model and Feynman's solution of it, from the band masses, the Born charges and the vibrations at Γ", "program": "our DFT code", "known_error": "In our tests on six simple semiconductors and halides, the electrons' coupling lay within 20% of the value that follows from measurements in five (listed by Devreese, arXiv:cond-mat/0004497) and was half of it in CuCl (whose measured phonon we took from memory), and holes, edges of d or f bands and compounds of Pb, Bi or Po weren't tested; none of those tests used our PAW files with 4f in the core."}, "notes": ["With 4f held in the core, the band edges are those of the other electrons, and the real crystal may have a 4f level between them.", "Masses are in electron masses, at the polar phonons' energy from each band edge, and α is the Fröhlich coupling. The model leaves out short-range forces, which can trap a carrier whatever its α.", "The remaining notes are on the crystal's structure and ground state.", "Er is calculated as trivalent, with its 4f electrons held in the core, so their moment and levels are left out. Its PAW file is pslibrary's, regenerated with an added f projector that was set by agreement with VASP.", "The gap in r²SCAN is typically 20 to 30% too narrow, by our tests."], "caution": "Some of these results are doubtful; see the notes after them.", "structure": {"cell": {"a": 11.032, "b": 3.982, "c": 11.298, "beta": 108.88}, "sites": [["La", "2e", 0.0515, 0.25, 0.196], ["Er", "2e", 0.1613, 0.25, 0.5883], ["Er", "2e", 0.4457, 0.25, 0.3336], ["Er", "2e", 0.6786, 0.25, 0.001], ["S", "2e", 0.1219, 0.25, 0.9634], ["S", "2e", 0.3925, 0.25, 0.556], ["S", "2e", 0.4781, 0.25, 0.1111], ["S", "2e", 0.7287, 0.25, 0.7697], ["S", "2e", 0.8011, 0.25, 0.2514], ["S", "2e", 0.9179, 0.25, 0.5909]], "relaxed_in": "r²SCAN", "starting_structure": "a calculated one from the Materials Project"}, "values": {"electron_frohlich_coupling": 1.57, "electron_polaron_binding_meV": 60, "electron_polaron_mass_m_e": 0.95, "hole_frohlich_coupling": 1.58, "hole_polaron_binding_meV": 60, "hole_polaron_mass_m_e": 0.89, "mean_longitudinal_polar_phonon_meV": 37}, "ground_state": {"method": "r²SCAN", "program": "our DFT code", "energy_above_hull_meV_per_atom": 0, "magnetic_order_without_4f_moments": "none"}, "notes_on_the_results": {"notes": ["ε∞ is 6.28 and ε₀ is 15.8, and 1/ε∞ − 1/ε₀, as a mean over directions, is 0.0957. The longitudinal polar modes that screen most lie between 35 and 42 meV.", "Electrons, at Γ: the conductivity mass is 0.69, and α uses ⟨√m⟩² = 0.74. Summed over the polar modes, α is 1.57, and with a mean phonon of 37 meV the length √(ħ/2mω) is 11.8 Å. The polaron is bound by 59.8 meV, and its mass is 0.95. By direction and band, the masses run from about 0.42 to 1.3 or more, so one mass stands for them only roughly.", "Holes, at Γ: the conductivity mass is 0.61, and α uses ⟨√m⟩² = 0.74. Summed over the polar modes, α is 1.58, and with a mean phonon of 37 meV the length √(ħ/2mω) is 11.8 Å. The polaron is bound by 60.2 meV, and its mass is 0.89. With the band's anisotropy, the coupling is taken to add to the polaron's mass as α = 1.96 would in a round band. By direction and band, the masses run from about 0.28 to 1.6 or more, so one mass stands for them only roughly.", "With so narrow a calculated gap, ε∞ and a light band's mass can be far off, and the polarons' values with them."]}, "run_times": {"this_property": ["Our DFT code, r²SCAN DFPT Γ-point phonons, permittivity and Born charges with their ground state (20 atoms, 48 k-points, 336-point k-mesh for the field's response in a reduced basis): 31 min on 16 vCPUs (Intel Xeon).", "Our DFT code, r²SCAN single point with band energies (20 atoms, 20 k-points, bands at 105 k-points): 26 s on 16 vCPUs (Intel Xeon).", "Together these used 8.5 vCPU-hours."]}}